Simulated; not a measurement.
{"step": "CH2CHCCH* → CHCHCCH* + H*", "face": "Cu(111)", "about": "Part of a network of reactions for the thermal atomic layer deposition of Cu on itself. The slab was cut from the crystal at rev-vdW-DF2's lattice (a = 3.608 Å), and is 6.2 Å thick, with its lowest 50% of atoms held. In rev-vdW-DF2's tests of this slab with Cl, CO and an adatom, a finer k-mesh than the energies' moved an energy of adsorption by up to 0.02 eV (1.4%), a wider cell (where the site was the same) by 0.03 eV (2.2%), and more held layers by 0.04 eV (3.0%), where the percentages are of those energies' mean size.", "method": "Plane-wave PAW DFT in our DFT code. rev-vdW-DF2 made the structures and vibrations, from starts that learned potentials proposed, and r²SCAN+rVV10, optB88-vdW and RPBE are single points on those structures. optB88-vdW is close kin to rev-vdW-DF2, so their agreement shows little, and RPBE has no dispersion, so it binds large fragments too weakly. A star marks what is adsorbed. Each fragment is alone in its cell on a clean face, where a film that grows is crowded and rough. Energies are electronic, with no zero-point energy unless they say so. The slab is Cu64, with its lowest 32 atoms held, in a cell of 0.90 nm² by 22.5 Å, with a dipole correction. Its k-mesh is 2×2 shifted for structures and 4×4 shifted for energies, which are extrapolated from a Gaussian smearing of 0.2 eV. Each energy had a search for lower electronic states. rev-vdW-DF2's also tested for a magnet, and the other methods have spin only where it found one. Wavenumbers are with the slab held still, so by the reduced mass the stretch of a bond to one of its atoms is too low, by up to about half where that atom is much the lighter. Reactants and products are each at their lowest found, and apart, from runs that aren't among those timed here. Free molecules and solids were relaxed in rev-vdW-DF2 too, in cells and meshes of their own, and each method has one cutoff for them and the slab. Atoms count as bonded within 1.22 times the sum of their covalent radii plus 0.1 Å, and hollows of different stacking aren't told apart.", "search": "The learned potential PET-MAD began 18 scans and 40 guesses with the bonds half made, and refined the lowest, which it also tried at 24 other places. Another learned potential climbed from 32 copies of the lowest tops. DFT tried 2 of the lowest paths, and a lower one may exist. Moves between sites and conformers are taken to be faster than the step. One calculator jumped between all these structures, which is the likely cause of any warning on its trajectory's energy.", "known_errors": ["Against 15 barriers of small molecules on Ru, Rh, Ir and NiAl, derived from measurements (three are those of functionals that match molecular beams, one of them RPBE), the mean absolute error was 0.41 eV (46% of the mean size) in rev-vdW-DF2, 0.50 (55%) in r²SCAN+rVV10, 0.35 (39%) in optB88-vdW and 0.16 (18%) in RPBE. On average rev-vdW-DF2 put the 7 from the gas 0.56 eV (77%) too low, the 5 splittings on the surface 0.29 eV (31%) too low and the 3 recombinations 0.28 eV (22%) too high. In rev-vdW-DF2, 29 differences between them of over 0.2 eV (0.87 on average) were 58% off, and 86% had the right sign. So rev-vdW-DF2 missed our pass mark (0.2 eV and 25%, with differences under 50% off and 85% right in sign). RPBE met it. Trends between faces are barely tested. No measured case had a halogen, a precursor or a large ligand, or was on Mo or a silicide.", "A random 162 steps were searched again on PET-MAD alone, about three times as hard and from another seed. In rev-vdW-DF2 its top was over 0.1 eV lower (about 14% of a typical barrier) in 24, and that much higher in 11. Only 10 of the lower ones were converged saddles that lead to the products, and those were at most 0.5 eV lower.", "As a test of the program alone, VASP made r²SCAN+rVV10 single points on the same structures for 1099 steps of smaller fragments without spin. Its barriers differed from our DFT code's by a mean 0.004 eV (0.6% of their mean size), and by at most 0.03."], "outcome": "The top is a saddle that was converged on DFT's forces, with a negative curvature along its mode. DFT relaxations from its two sides gave the structures before and after it. Those could stop at 0.05 eV/Å, so either may be a shelf and no true minimum.", "top_above_the_reactants_eV": {"rev-vdW-DF2": 1.28, "r²SCAN+rVV10": 1.14, "optB88-vdW": 1.41, "RPBE": 1.58, "range": "0.44 eV, 33% of their mean size (0.27 eV without RPBE)"}, "top_above_the_free_molecule_eV": {"rev-vdW-DF2": -0.15, "r²SCAN+rVV10": -0.76, "optB88-vdW": 0.08, "RPBE": 1.16, "range": "1.92 eV, 357% of their mean size (0.84 eV without RPBE)", "signs": "differ"}, "reaction_energy_eV": {"rev-vdW-DF2": 0.57, "r²SCAN+rVV10": 0.33, "optB88-vdW": 0.69, "RPBE": 0.86, "range": "0.53 eV, 87% of their mean size (0.36 eV without RPBE)", "signs": "agree"}, "rates": {"about": "By transition-state theory, at kT/h over the highest in free energy of the top and the two sides, with no tunnelling, diffusion or count of equivalent paths. Where two fragments meet, a constant is per site, and is to be multiplied by both coverages. The adsorbate's atoms vibrate harmonically on a rigid slab, with imaginary modes and those under 50 cm⁻¹ raised to that, which understates the entropy of what is loosely bound.", "°C": [200, 300, 400], "forward": {"rev-vdW-DF2_zero_point_change_to_the_top_eV": -0.19, "rev-vdW-DF2_prefactor_over_the_top_at_300_°C_per_s": "2.3e+12", "log10_rate_constant_per_s": {"rev-vdW-DF2": [0.7, 2.8, 4.3], "r²SCAN+rVV10": [2.2, 4.0, 5.3], "optB88-vdW": [-0.7, 1.6, 3.3], "RPBE": [-2.5, 0.1, 2.0], "range": [4.7, 3.9, 3.3], "range_without_RPBE": [2.9, 2.4, 2.0]}}, "backward": {"rev-vdW-DF2_zero_point_change_to_the_top_eV": -0.04, "rev-vdW-DF2_prefactor_over_the_top_at_300_°C_per_s": "2.1e+13", "log10_rate_constant_per_s": {"rev-vdW-DF2": [6.1, 7.4, 8.4], "r²SCAN+rVV10": [5.0, 6.5, 7.6], "optB88-vdW": [5.9, 7.3, 8.2], "RPBE": [6.0, 7.3, 8.3], "range": [1.1, 0.9, 0.8], "range_without_RPBE": [1.1, 0.9, 0.8]}}, "from_the_gas": {"about": "Of an ideal gas that is trapped at every collision, and then either leaves or takes this step, on 15 sites a nm².", "collisions_per_site_and_s_at_10_Pa": [11000.0, 10000.0, 9400.0], "log10_chance_per_collision": {"rev-vdW-DF2": [-2.2, -2.7, -3.0], "r²SCAN+rVV10": [0.0, 0.0, 0.0], "optB88-vdW": [-4.7, -4.7, -4.7], "RPBE": [-16.2, -14.2, -12.8], "range": [16.2, 14.2, 12.8], "range_without_RPBE": [4.7, 4.7, 4.7]}}}, "in_rev-vdW-DF2": {"apart": {"CH2CHCCH*": "C to 3 Cu (×2)", "CHCHCCH*": "C to 3 Cu (×3); C to 1 Cu", "H*": "H to 3 Cu"}, "along_the_path": {"before": {"eV_against_the_top_on_the_structures_mesh": -1.3, "parting_C6–H7_Å": 1.09, "bonded": "C to 3 Cu (×2)"}, "top": {"eV_against_the_top_on_the_structures_mesh": 0.0, "parting_C6–H7_Å": 1.79, "bonded": "C to 3 Cu (×2); C to 1 Cu (×2); H to 1 Cu"}, "after": {"eV_against_the_top_on_the_structures_mesh": -0.61, "parting_C6–H7_Å": 3.05, "bonded": "C to 3 Cu (×3); C to 1 Cu; H to 3 Cu"}}, "at_the_top": {"bonds_to_the_slab_Å": {"C1–Cu(s)": [2.05, 2.14, 2.17], "C3–Cu(s)": [2.03, 2.13, 2.17], "C4–Cu(s)": [2.25], "C6–Cu(s)": [1.98], "H7–Cu(s)": [1.56]}, "own_bonds_Å": {"C1–H2": 1.1, "C1–C3": 1.35, "C3–C4": 1.43, "C4–H5": 1.1, "C4–C6": 1.39, "C6–H8": 1.1}, "bader_charge_e": -0.89, "bader_charges_e": {"C1": -0.31, "H2": 0.07, "C3": -0.38, "C4": -0.04, "H5": 0.06, "C6": -0.27, "H7": -0.08, "H8": 0.05}, "work_function_eV": {"clean": 5.02, "with_it": 4.24}, "d_band_centre_of_the_bonded_atoms_when_clean_eV": -2.44, "largest_move_of_a_slab_atom_Å": 0.15, "wavenumbers_cm-1": "1007i 104 138 202 215 324 335 419 438 468 604 717 741 861 889 976 1073 1203 1339 1506 1558 2981 3008 3031", "structure_Å": "C1 0.00 0.00 1.54; H2 -0.53 -0.17 2.48; C3 1.08 0.81 1.45; C4 1.90 1.71 2.21; H5 2.43 1.34 3.09; C6 2.04 3.02 1.78; H7 0.38 3.53 1.33; H8 2.55 3.72 2.46; Cu(s) -1.23 -0.79 0.10; Cu(s) 1.33 -0.86 0.09; Cu(s) -0.12 1.47 -0.04; Cu(s) 2.59 1.42 0.08; Cu(s) 1.29 3.71 0.07"}}, "notes": ["No barrier was sought between the gas and its adsorbed state."], "run_times": ["a search for a fragment's poses with the learned potential PET-MAD (72 atoms): 770 s on 16 vCPUs (Intel Xeon).", "a search for a step's saddles with the learned potential PET-MAD (72 atoms): 698 s on 16 vCPUs (Intel Xeon).", "rev-vdW-DF2 search for a saddle and its ends in our DFT code, with the learned potential PET-MAD choosing the steps (72 atoms): 1,026 s on 16 vCPUs (Intel Xeon).", "rev-vdW-DF2 relaxation of a slab in our DFT code (64 atoms): 33 s on 16 vCPUs (AMD EPYC).", "rev-vdW-DF2 single point on a slab in our DFT code, with a search for lower electronic states, 3 runs (64 to 72 atoms): 61 to 591 s each on 16 vCPUs (AMD EPYC, Intel Xeon).", "r²SCAN+rVV10 single point on a slab in our DFT code, with a search for lower electronic states, 2 runs (64 to 72 atoms): 156 to 180 s each on 16 vCPUs (AMD EPYC).", "optB88-vdW single point on a slab in our DFT code, with a search for lower electronic states, 2 runs (64 to 72 atoms): 51 to 92 s each on 16 vCPUs (AMD EPYC).", "RPBE single point on a slab in our DFT code, with a search for lower electronic states, 2 runs (64 to 72 atoms): 42 to 162 s each on 16 vCPUs (AMD EPYC).", "searches for saddles and their ends with a learned potential, and not DFT (72 atoms): 18 s on one shared H100.", "rev-vdW-DF2 force constants of an adsorbate by finite differences in our DFT code, 2 runs (72 atoms): 654 to 1,000 s each on 16 vCPUs (AMD EPYC, Intel Xeon)."]}